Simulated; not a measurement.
{"step": "Al(CH3)2ClF* + ZrF3* → Zr(CH3)F3* + Al(CH3)ClF*", "face": "D0₂₃-ZrAl₃(110)", "about": "Part of a network of reactions for the thermal atomic layer deposition of ZrAl3 on itself. The slab was cut from the crystal at rev-vdW-DF2's lattice (a = 4.007, c = 17.296 Å), and is 8.6 Å thick, with its lowest 57% of atoms held and Al outermost. In rev-vdW-DF2 it had the lowest surface energy of 26 endings of 5 low-index faces that aren't polar, each in its smallest cell, at chemical potentials midway between those of the film's equilibria with its two neighbouring solids. In rev-vdW-DF2's tests of this slab with Cl, CO and an adatom, a finer k-mesh than the energies' moved an energy of adsorption by up to 0.03 eV (1.9%), a wider cell (where the site was the same) by 0.01 eV (0.7%), and more held layers by 0.05 eV (3.6%), where the percentages are of those energies' mean size. The film is taken to be this form of the crystal, though it may grow in another, or be amorphous.", "method": "Plane-wave PAW DFT in our DFT code. rev-vdW-DF2 made the structures and vibrations, from starts that learned potentials proposed, and r²SCAN+rVV10, optB88-vdW and RPBE are single points on those structures. optB88-vdW is close kin to rev-vdW-DF2, so their agreement shows little, and RPBE has no dispersion, so it binds large fragments too weakly. A star marks what is adsorbed. Each fragment is alone in its cell on a clean face, where a film that grows is crowded and rough. Energies are electronic, with no zero-point energy unless they say so. The slab is Al66Zr18, with its lowest 48 atoms held, in a cell of 1.47 nm² by 27.5 Å, with a dipole correction. Its k-mesh is 2×2 shifted for structures and 3×3 shifted for energies, which are extrapolated from a Gaussian smearing of 0.2 eV. Each energy had a search for lower electronic states. rev-vdW-DF2's also tested for a magnet, and the other methods have spin only where it found one. Wavenumbers are with the slab held still, so by the reduced mass the stretch of a bond to one of its atoms is too low, by up to about half where that atom is much the lighter. Reactants and products are each at their lowest found, and apart, from runs that aren't among those timed here. Atoms count as bonded within 1.22 times the sum of their covalent radii plus 0.1 Å, and hollows of different stacking aren't told apart.", "search": "The learned potential PET-MAD began 18 scans and 40 guesses with the bonds half made, and refined the lowest, which it also tried at 24 other places. Another learned potential climbed from 32 copies of the lowest tops. DFT tried 3 of the lowest paths, and a lower one may exist. Moves between sites and conformers are taken to be faster than the step. One calculator jumped between all these structures, which is the likely cause of any warning on its trajectory's energy.", "known_errors": ["Against 15 barriers of small molecules on Ru, Rh, Ir and NiAl, derived from measurements (three are those of functionals that match molecular beams, one of them RPBE), the mean absolute error was 0.41 eV (46% of the mean size) in rev-vdW-DF2, 0.50 (55%) in r²SCAN+rVV10, 0.35 (39%) in optB88-vdW and 0.16 (18%) in RPBE. On average rev-vdW-DF2 put the 7 from the gas 0.56 eV (77%) too low, the 5 splittings on the surface 0.29 eV (31%) too low and the 3 recombinations 0.28 eV (22%) too high. In rev-vdW-DF2, 29 differences between them of over 0.2 eV (0.87 on average) were 58% off, and 86% had the right sign. So rev-vdW-DF2 missed our pass mark (0.2 eV and 25%, with differences under 50% off and 85% right in sign). RPBE met it. Trends between faces are barely tested. No measured case had a halogen, a precursor or a large ligand, or was on Mo or a silicide.", "In all 26 whole reactions that were checked against tabulated enthalpies (of metal halides, carbonyls and RuO₄), all four methods put the way from the gaseous precursor to the film too far uphill, by a mean 1.6 to 1.9 eV a molecule (47% to 57% of the mean size). Their spread doesn't show this error, and how it's shared among the steps is unknown.", "A random 162 steps were searched again on PET-MAD alone, about three times as hard and from another seed. In rev-vdW-DF2 its top was over 0.1 eV lower (about 14% of a typical barrier) in 24, and that much higher in 11. Only 10 of the lower ones were converged saddles that lead to the products, and those were at most 0.5 eV lower.", "As a test of the program alone, VASP made r²SCAN+rVV10 single points on the same structures for 1099 steps of smaller fragments without spin. Its barriers differed from our DFT code's by a mean 0.004 eV (0.6% of their mean size), and by at most 0.03."], "outcome": "The top is a saddle that was converged on DFT's forces, with a negative curvature along its mode. DFT relaxations from its two sides gave the structures before and after it. Those could stop at 0.05 eV/Å, so either may be a shelf and no true minimum. It's the highest point of a path of several stages, not all of which DFT followed.", "top_above_the_reactants_eV": {"r²SCAN+rVV10": 0.88, "optB88-vdW": 0.93, "RPBE": 1.18}, "reaction_energy_eV": {"rev-vdW-DF2": -0.79, "r²SCAN+rVV10": -0.9, "optB88-vdW": -0.66, "RPBE": -0.36, "range": "0.54 eV, 80% of their mean size (0.24 eV without RPBE)", "signs": "agree"}, "rates": {"about": "By transition-state theory, at kT/h over the highest in free energy of the top and the two sides, with no tunnelling, diffusion or count of equivalent paths. Where two fragments meet, a constant is per site, and is to be multiplied by both coverages. The adsorbate's atoms vibrate harmonically on a rigid slab, with imaginary modes and those under 50 cm⁻¹ raised to that, which understates the entropy of what is loosely bound.", "°C": [200, 300, 400], "forward": {"rev-vdW-DF2_zero_point_change_to_the_top_eV": -0.02, "rev-vdW-DF2_prefactor_over_the_top_at_300_°C_per_s": "8.8e+11", "log10_rate_constant_per_s": {"rev-vdW-DF2": [2.4, 4.0, 5.2], "r²SCAN+rVV10": [2.8, 4.4, 5.5], "optB88-vdW": [2.3, 4.0, 5.2], "RPBE": [-0.4, 1.8, 3.3], "range": [3.2, 2.6, 2.2], "range_without_RPBE": [0.5, 0.4, 0.3]}}, "backward": {"rev-vdW-DF2_zero_point_change_to_the_top_eV": 0.01, "rev-vdW-DF2_prefactor_over_the_top_at_300_°C_per_s": "2.8e+13", "log10_rate_constant_per_s": {"rev-vdW-DF2": [-4.9, -1.7, 0.6], "r²SCAN+rVV10": [-5.5, -2.2, 0.1], "optB88-vdW": [-3.6, -0.6, 1.5], "RPBE": [-3.0, -0.1, 1.9], "range": [2.5, 2.1, 1.8], "range_without_RPBE": [1.9, 1.6, 1.4]}}}, "in_rev-vdW-DF2": {"apart": {"Al(CH3)2ClF*": "Cl to 1 Al; F to 1 Al", "ZrF3*": "Zr to 5 Al; F to 1 Al (×2)", "Al(CH3)ClF*": "Al to 4 Al and 1 Zr; Cl to 1 Al; F to 1 Al", "Zr(CH3)F3*": "Zr to 4 Al and 1 Zr; C to 1 Al; F to 1 Al (×3)"}, "along_the_path": {"before": {"eV_against_the_top_on_the_structures_mesh": -0.79, "parting_Al1–C2_Å": 2.0, "forming_C2–Zr12_Å": 2.66, "bonded": "Cl to 1 Al; F to 1 Al (×3); Zr to 5 Al"}, "top": {"eV_against_the_top_on_the_structures_mesh": 0.0, "parting_Al1–C2_Å": 2.68, "forming_C2–Zr12_Å": 2.28, "bonded": "F to 1 Al (×3); Zr to 5 Al"}, "after": {"eV_against_the_top_on_the_structures_mesh": -1.01, "parting_Al1–C2_Å": 4.02, "forming_C2–Zr12_Å": 2.47, "bonded": "C to 1 Al; F to 1 Al (×2); Zr to 5 Al"}}, "at_the_top": {"bonds_to_the_slab_Å": {"F11–Al(s)": [1.91], "Zr12–Al(s)": [2.96, 2.96, 3.03, 3.15, 3.29], "F13–Al(s)": [1.84], "F15–Al(s)": [1.92]}, "own_bonds_Å": {"Al1–C6": 1.94, "Al1–Cl10": 2.14, "Al1–F11": 1.77, "C2–Zr12": 2.28, "Zr12–F13": 2.17, "Zr12–F14": 1.92, "Al1–F15": 2.36, "Zr12–F15": 2.31}, "bader_charge_e": -1.16, "bader_charges_e": {"Al1": 2.37, "C2": -0.49, "C6": -0.73, "Cl10": -0.82, "F11": -0.96, "Zr12": 1.98, "F13": -0.88, "F14": -0.68, "F15": -0.91}, "work_function_eV": {"clean": 4.21, "with_it": 4.46}, "largest_move_of_a_slab_atom_Å": 0.3, "wavenumbers_cm-1": "123i 26 47 63 70 77 82 89 96 119 122 136 147 159 174 181 207 235 277 287 308 342 347 376 433 453 491 550 597 629 671 687 702 1049 1199 1378 1405 1407 1427 2800 2893 2939 3010 3013 3030", "structure_Å": "Al1 0.00 0.00 3.01; C2 -2.66 0.26 2.79; H3 -3.24 1.09 3.22; H4 -1.83 0.76 2.23; H5 -2.30 -0.33 3.67; C6 0.18 -1.33 4.40; H7 -0.25 -0.98 5.35; H8 -0.30 -2.29 4.13; H9 1.25 -1.53 4.57; Cl10 0.20 2.09 3.41; F11 1.16 -0.15 1.68; Zr12 -3.41 -1.52 1.57; F13 -2.82 -3.61 1.61; F14 -4.79 -1.91 2.85; F15 -1.10 -1.54 1.60; Al(s) 1.29 0.11 -0.21; Al(s) -3.23 -1.46 -1.38; Al(s) -5.83 -0.90 0.01; Al(s) -3.82 1.06 0.03; Al(s) -2.70 -4.04 -0.18; Al(s) -0.70 -1.93 -0.24"}}, "run_times": ["a search for a fragment's poses with the learned potential PET-MAD (95 atoms): 732 s on 16 vCPUs (Intel Xeon).", "a search for a step's saddles with the learned potential PET-MAD (99 atoms): 3,757 s on 16 vCPUs (Intel Xeon).", "rev-vdW-DF2 search for a saddle and its ends in our DFT code, with the learned potential PET-MAD choosing the steps, 2 runs (99 atoms): 606 to 1,132 s each on 16 vCPUs (AMD EPYC, Intel Xeon).", "rev-vdW-DF2 relaxation of a slab in our DFT code (84 atoms): 34 s on 16 vCPUs (Intel Xeon).", "rev-vdW-DF2 single point on a slab in our DFT code, with a search for lower electronic states, 3 runs (84 to 99 atoms): 20 to 343 s each on 16 vCPUs (AMD EPYC).", "r²SCAN+rVV10 single point on a slab in our DFT code, with a search for lower electronic states, 2 runs (84 to 99 atoms): 112 to 156 s each on 16 vCPUs (AMD EPYC, Intel Xeon).", "optB88-vdW single point on a slab in our DFT code, with a search for lower electronic states, 2 runs (84 to 99 atoms): 49 to 71 s each on 16 vCPUs (AMD EPYC).", "RPBE single point on a slab in our DFT code, with a search for lower electronic states, 2 runs (84 to 99 atoms): 30 to 55 s each on 16 vCPUs (AMD EPYC, Intel Xeon).", "searches for saddles and their ends with a learned potential, and not DFT (99 atoms): 47 s on one shared H100.", "rev-vdW-DF2 force constants of an adsorbate by finite differences in our DFT code, 3 runs (99 atoms): 594 to 1,152 s each on 16 vCPUs (Intel Xeon)."]}